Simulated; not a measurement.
{"material": "amorphous SiO₂/largely crystalline HfO₂ with an oxide layer of 50% Dy and 50% La, at 3.6×10¹⁴ cations/cm²", "family": "thinner and thicker dipole layers between amorphous silica and largely crystalline hafnia", "design": {"dopant": "La", "codopant": "Dy", "share": 50, "cations": 4}, "added_cations_1e14_per_cm2": {"Dy": 1.81, "La": 1.81}, "method": "Learned potentials made this structure. NEP89 quenched the two films, and PET-MAD relaxed them, and then, with every mass set to 25 u, melted the middle of the stack at 5000 K, held it at 3200 K for 4.5 ps, cooled it to 1400 K in 9 ps and then to 100 K, and relaxed it. r²SCAN in our DFT code at 500 eV (PAW, Γ point, dipole correction) then relaxed it for up to 12 steps, towards 0.12 eV/Å. Atoms tagged 0 stayed where the potentials put them, and those tagged 2 moved as one body. The undoped stacks' and crystalline oxides' values were calculated beforehand in our DFT code, with the same PAW files. A threshold shift is the vacuum step of a blank, which is the same stack with a layer of HfO₂, less this stack's. The learned potential is poor for open 4f shells, so it melted Y in place of Dy, and only the DFT relaxation tells the two apart. There Dy is trivalent, with its 4f electrons held in the core, so their levels are left out of the gap. The blank's layer has as many cations as this one. What HSE06 adds to the blank is taken from a blank with eight. No cell was tested for whether bonds still join the silica to the hafnia.", "check_against_measurements": "At this dose the method failed its check. With La, Al and Y, mean shifts from the blank were 0.165 V off, where predicting no shift gives 0.166, though the three came out in the measured order. From the stack with no layer, which wasn't the check's zero, they were 0.05 V off. The measured values were interpolated or scaled from other doses, and the other elements and quantities are unchecked at this one. Measured with Dy alone, in other stacks: about −0.25 V from a 1 nm cap, of which an unknown share reached the interface (Van Elshocht et al., Journal of Vacuum Science and Technology B 27, 209, 2009). Measured with La alone, in other stacks: −55 mV for each 10¹⁴/cm² (Suarez-Segovia et al., IEEE Electron Device Letters), and −0.35 V from a cap of unknown dose (Sato et al., VLSI Symposium 2008).", "limits": "There is no silicon channel, gate metal or fixed charge, and the layer was put at the interface by hand. The potentials have no explicit long-range electrostatics. PET-MAD's energies favour large dipoles more than r²SCAN's do, so it probably exaggerates differences between layers. The slab's free faces can set its gap. The melt's height is fixed by an assumed volume for each oxide, which the added thickness mostly repeats.", "note": "This is one small glass. Its step scatters from glass to glass by 0.6 to 1.2 V, depending on the layer, so only the mean of many is a prediction. A state's shares are as our DFT code divides it among the atoms, and another division would give other shares.", "caution": "Some of these results are doubtful; see the notes after them.", "zero_of_the_shifts": "The blank only adds HfO₂ to HfO₂, which should shift nothing, yet its vacuum step lies 0.21 ± 0.05 V from that of the stack with no layer, for an unknown cause. So the zero of these shifts is unsure by about that much, and those from the blank were mostly more negative than the measured ones.", "threshold_shift_of_all_cells_V": {"mean": -0.312, "standard_error": 0.072, "cells": 128, "mean_from_the_stack_with_no_layer": -0.099}, "r2SCAN": {"vacuum_step_hafnia_less_silica_eV": -1.501, "slab_gap_eV": 4.514, "highest_filled_state_shares": {"O": 0.96, "Si": 0.0, "Hf": 0.04, "La": 0.0, "Dy": 0.0}, "lowest_empty_state_shares": {"O": 0.39, "Si": 0.0, "Hf": 0.57, "La": 0.03, "Dy": 0.01}, "threshold_shift_V": 0.584, "largest_force_left_eV_per_angstrom": 0.109, "dopants": {"Dy": {"effective_coordination_number": 4.87, "oxygen_bond_angstrom": 2.234, "share_of_its_oxygens_on_Si": 0.45, "share_of_its_oxygens_on_Hf": 0.64}, "La": {"effective_coordination_number": 4.49, "oxygen_bond_angstrom": 2.397, "share_of_its_oxygens_on_Si": 0.56, "share_of_its_oxygens_on_Hf": 0.67}}, "Si_O_Si_bridges": 41, "oxygens_on_one_Si": 14, "O_O_bonds": 0}, "structure_from_the_learned_potentials": {"cell_angstrom": [10.5, 10.5, 28.0], "elements": "O Si O O O O O O Si Si O O O Si O O O Si O O Si O O O Si Si O Si Si Si Si O O O O O O Si Si O Si O Si O O O O O Si Si O O O Si O O O Si O O Si O Si O O Si Si O O O O O Hf O O O Hf O O O O O O O O O Hf O Hf O O O O O O O Hf O O O O O Hf O Hf O O O Hf O Hf Hf Hf O O O Hf O Hf Hf O O O Hf Hf O Hf O Hf O O Hf O O O Hf O Hf Hf Hf O Hf O O La Dy O O La O O Dy O O", "tags": "1100001100011111010100011011000110001000100101011100010010010101011010002121112222112222121221221112211112122222121211112112212221221111121221111111111111", "positions_angstrom": [[0.398, 4.994, 11.5], [0.866, 1.139, 9.49], [7.84, 9.416, 5.814], [8.157, 5.403, 7.604], [1.144, 0.239, 6.061], [3.814, 4.537, 5.802], [4.614, 9.976, 10.196], [6.788, 0.881, 9.882], [5.002, 1.686, 6.337], [2.759, 5.348, 6.764], [5.724, 2.92, 5.591], [2.917, 8.557, 11.596], [1.371, 3.501, 15.664], [1.37, 4.399, 14.317], [7.893, 6.476, 15.213], [3.685, 3.986, 16.963], [7.448, 3.324, 9.112], [9.273, 5.268, 11.517], [1.737, 1.59, 8.183], [7.282, 10.215, 15.127], [8.158, 5.497, 5.976], [0.932, 2.723, 5.863], [3.029, 6.828, 6.183], [9.034, 5.082, 9.945], [8.509, 8.36, 11.362], [9.995, 9.21, 8.867], [9.755, 8.61, 10.331], [1.314, 3.638, 11.413], [6.322, 9.556, 6.38], [4.019, 7.942, 6.798], [8.679, 4.283, 8.654], [4.967, 5.47, 10.208], [8.672, 6.763, 11.79], [1.177, 5.092, 6.663], [6.14, 9.698, 7.998], [0.122, 8.522, 5.818], [10.417, 5.123, 14.269], [4.744, 5.787, 8.66], [5.435, 4.437, 6.045], [9.903, 0.354, 8.916], [6.261, 6.102, 15.029], [5.652, 0.36, 5.72], [0.051, 3.935, 6.441], [2.735, 3.908, 10.671], [9.838, 3.474, 7.836], [5.251, 2.873, 10.435], [8.956, 8.503, 7.854], [1.6, 3.411, 13.016], [3.205, 10.045, 11.076], [6.228, 2.268, 9.241], [4.578, 7.365, 8.235], [5.369, 8.294, 5.967], [9.338, 4.465, 5.487], [3.763, 0.704, 13.973], [8.583, 6.984, 5.576], [2.973, 9.179, 6.708], [0.602, 2.41, 10.539], [1.333, 9.26, 6.665], [5.412, 1.902, 7.882], [1.905, 0.15, 10.279], [9.041, 8.372, 6.232], [4.105, 9.642, 14.522], [1.845, 1.586, 6.563], [7.121, 8.827, 10.507], [5.596, 4.886, 7.607], [4.308, 4.148, 10.961], [6.16, 9.877, 9.648], [3.397, 1.702, 6.154], [3.392, 0.542, 12.385], [3.217, 5.222, 8.347], [0.969, 8.95, 8.222], [6.674, 5.241, 5.347], [6.447, 7.707, 22.227], [5.063, 1.63, 14.107], [10.403, 5.968, 22.6], [3.876, 5.974, 18.836], [8.592, 4.515, 14.656], [4.015, 2.438, 18.95], [2.345, 9.464, 22.648], [5.15, 9.456, 22.597], [2.664, 4.209, 20.824], [10.444, 4.22, 20.637], [4.262, 0.314, 16.792], [9.694, 9.497, 18.997], [2.346, 5.958, 22.642], [7.92, 0.71, 20.836], [6.446, 0.707, 22.224], [7.592, 9.461, 22.653], [2.531, 9.538, 16.321], [10.45, 0.711, 20.64], [0.968, 5.692, 18.1], [10.396, 2.472, 22.591], [2.67, 0.709, 20.832], [9.418, 0.762, 16.686], [5.2, 7.701, 20.639], [7.922, 7.714, 20.843], [2.502, 2.323, 16.775], [6.523, 4.833, 14.09], [1.429, 8.74, 14.853], [5.193, 4.206, 20.631], [2.34, 2.463, 22.642], [4.011, 8.009, 16.73], [5.171, 0.784, 18.533], [1.648, 0.443, 17.479], [5.69, 9.321, 15.943], [10.452, 7.725, 20.648], [4.604, 4.268, 12.501], [7.916, 4.215, 20.831], [3.784, 5.958, 21.114], [7.587, 2.46, 22.642], [9.034, 5.964, 21.127], [1.196, 4.213, 22.22], [5.111, 7.555, 18.549], [5.199, 0.703, 20.636], [4.35, 9.426, 19.058], [5.149, 5.952, 22.592], [7.834, 6.288, 17.403], [7.862, 2.641, 14.778], [0.045, 7.647, 18.513], [7.607, 1.378, 16.349], [5.145, 2.459, 22.589], [8.716, 9.106, 12.766], [1.656, 8.195, 17.581], [1.202, 7.714, 22.23], [1.196, 0.713, 22.225], [6.677, 10.482, 17.549], [3.785, 9.46, 21.119], [7.592, 5.957, 22.651], [9.03, 2.464, 21.117], [9.144, 6.01, 19.023], [10.402, 9.472, 22.611], [3.78, 2.46, 21.113], [6.339, 2.562, 17.683], [9.342, 7.654, 16.951], [8.876, 4.512, 16.817], [10.178, 4.18, 18.428], [2.558, 1.085, 15.026], [6.442, 4.208, 22.219], [10.397, 0.844, 18.45], [9.038, 9.464, 21.131], [2.67, 7.712, 20.835], [5.219, 4.181, 18.287], [2.439, 5.616, 14.591], [1.065, 2.738, 18.164], [9.399, 8.898, 14.889], [6.25, 2.999, 12.992], [8.509, 4.227, 12.512], [6.446, 5.878, 18.851], [3.204, 7.585, 13.519], [6.592, 7.971, 17.223], [5.907, 5.476, 16.505], [2.66, 6.021, 16.881], [5.495, 7.43, 14.571], [9.166, 2.424, 19.002]]}, "structure_after_r2SCAN": {"cell_angstrom": [10.5, 10.5, 28.0], "elements": "O Si O O O O O O Si Si O O O Si O O O Si O O Si O O O Si Si O Si Si Si Si O O O O O O Si Si O Si O Si O O O O O Si Si O O O Si O O O Si O O Si O Si O O Si Si O O O O O Hf O O O Hf O O O O O O O O O Hf O Hf O O O O O O O Hf O O O O O Hf O Hf O O O Hf O Hf Hf Hf O O O Hf O Hf Hf O O O Hf Hf O Hf O Hf O O Hf O O O Hf O Hf Hf Hf O Hf O O La Dy O O La O O Dy O O", "tags": "1100001100011111010100011011000110001000100101011100010010010101011010002121112222112222121221221112211112122222121211112112212221221111121221111111111111", "positions_angstrom": [[0.464, 4.972, 11.437], [0.857, 1.118, 9.467], [7.84, 9.416, 5.814], [8.157, 5.403, 7.604], [1.144, 0.239, 6.061], [3.814, 4.537, 5.802], [4.63, 9.957, 10.147], [6.816, 0.86, 9.875], [5.002, 1.686, 6.337], [2.759, 5.348, 6.764], [5.724, 2.92, 5.591], [2.91, 8.482, 11.438], [1.456, 3.376, 15.572], [1.416, 4.251, 14.21], [7.937, 6.264, 15.023], [3.794, 3.792, 16.728], [7.448, 3.324, 9.112], [9.338, 5.254, 11.461], [1.737, 1.59, 8.183], [7.349, 10.108, 14.926], [8.158, 5.497, 5.976], [0.932, 2.723, 5.863], [3.029, 6.828, 6.183], [9.088, 5.131, 9.89], [8.534, 8.324, 11.33], [9.995, 9.21, 8.867], [9.783, 8.574, 10.31], [1.327, 3.584, 11.338], [6.322, 9.556, 6.38], [4.019, 7.942, 6.798], [8.679, 4.283, 8.654], [4.965, 5.434, 10.204], [8.722, 6.735, 11.78], [1.177, 5.092, 6.663], [6.14, 9.698, 7.998], [0.122, 8.522, 5.818], [10.462, 4.958, 14.167], [4.744, 5.787, 8.66], [5.435, 4.437, 6.045], [9.903, 0.354, 8.916], [6.31, 5.931, 14.824], [5.652, 0.36, 5.72], [0.051, 3.935, 6.441], [2.744, 3.853, 10.589], [9.838, 3.474, 7.836], [5.265, 2.829, 10.406], [8.956, 8.503, 7.854], [1.614, 3.264, 12.913], [3.196, 9.986, 10.983], [6.251, 2.241, 9.226], [4.578, 7.365, 8.235], [5.369, 8.294, 5.967], [9.338, 4.465, 5.487], [3.831, 0.557, 13.846], [8.583, 6.984, 5.576], [2.973, 9.179, 6.708], [0.574, 2.386, 10.488], [1.333, 9.26, 6.665], [5.412, 1.902, 7.882], [1.892, 0.116, 10.228], [9.041, 8.372, 6.232], [4.192, 9.479, 14.302], [1.845, 1.586, 6.563], [7.138, 8.793, 10.481], [5.596, 4.886, 7.607], [4.304, 4.089, 10.926], [6.18, 9.854, 9.639], [3.397, 1.702, 6.154], [3.385, 0.471, 12.285], [3.217, 5.222, 8.347], [0.969, 8.95, 8.222], [6.674, 5.241, 5.347], [6.528, 7.461, 21.958], [5.134, 1.472, 13.981], [10.484, 5.722, 22.331], [3.96, 5.74, 18.606], [8.631, 4.322, 14.472], [4.064, 2.188, 18.659], [2.426, 9.218, 22.378], [5.231, 9.21, 22.327], [2.744, 3.963, 20.554], [10.525, 3.974, 20.368], [4.432, 0.038, 16.56], [9.782, 9.255, 18.735], [2.426, 5.712, 22.372], [8.0, 0.464, 20.567], [6.526, 0.461, 21.954], [7.672, 9.215, 22.384], [2.662, 9.321, 16.161], [10.531, 0.465, 20.371], [1.042, 5.453, 17.853], [10.476, 2.226, 22.322], [2.75, 0.463, 20.563], [9.558, 0.514, 16.398], [5.281, 7.455, 20.369], [8.003, 7.468, 20.573], [2.603, 2.149, 16.662], [6.558, 4.631, 13.929], [1.55, 8.595, 14.667], [5.274, 3.96, 20.362], [2.42, 2.217, 22.373], [4.103, 7.771, 16.482], [5.299, 0.559, 18.284], [1.793, 0.21, 17.342], [5.813, 9.133, 15.698], [10.533, 7.479, 20.378], [4.577, 4.153, 12.468], [7.997, 3.969, 20.561], [3.864, 5.712, 20.845], [7.667, 2.214, 22.373], [9.115, 5.718, 20.857], [1.276, 3.967, 21.951], [5.193, 7.323, 18.278], [5.28, 0.457, 20.366], [4.438, 9.19, 18.79], [5.229, 5.706, 22.323], [7.921, 6.106, 17.169], [7.917, 2.446, 14.552], [0.143, 7.4, 18.264], [7.729, 1.212, 16.16], [5.225, 2.213, 22.32], [8.764, 9.112, 12.693], [1.761, 7.953, 17.365], [1.282, 7.468, 21.961], [1.277, 0.467, 21.956], [6.851, 10.3, 17.368], [3.866, 9.214, 20.85], [7.672, 5.711, 22.382], [9.11, 2.218, 20.848], [9.23, 5.78, 18.769], [10.482, 9.226, 22.342], [3.861, 2.214, 20.843], [6.413, 2.37, 17.447], [9.448, 7.441, 16.707], [8.902, 4.277, 16.608], [10.248, 3.947, 18.171], [2.657, 0.927, 14.926], [6.522, 3.962, 21.95], [10.499, 0.598, 18.205], [9.119, 9.218, 20.862], [2.751, 7.466, 20.566], [5.314, 3.978, 18.05], [2.491, 5.468, 14.408], [1.139, 2.493, 18.007], [9.589, 8.887, 14.766], [6.258, 2.826, 12.832], [8.575, 4.142, 12.357], [6.547, 5.658, 18.621], [3.291, 7.419, 13.298], [6.7, 7.803, 17.014], [5.901, 5.356, 16.303], [2.753, 5.8, 16.656], [5.6, 7.274, 14.324], [9.222, 2.164, 18.711]]}, "notes_on_the_results": {"known_limit": "Where our DFT code holds a lanthanide's 4f shell in the core, it uses pslibrary's PAW files with an added f projector. That projector was set by agreement with VASP, so a repeat in VASP isn't wholly independent. "}, "run_times": ["melt and quench of 2 cells with the learned potential PET-MAD, 64 runs (154 atoms): 1,974 to 5,751 s each on 4 vCPUs (AMD EPYC, Intel Xeon).", "r²SCAN relaxation in our DFT code, 128 runs (154 atoms): 101 to 719 s each on 16 vCPUs (AMD EPYC, Intel Xeon).", "HSE06 single point in our DFT code, 4 runs (154 atoms): 476 to 935 s each on 16 vCPUs (AMD EPYC, Intel Xeon)."]}